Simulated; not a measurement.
{"formula": "C8H40N4O16P4", "space_group": "P2_1/c", "property": "relaxed structure and formation energy", "method": {"name": "r²SCAN+rVV10", "program": "dft", "known_error": "On molecular and organic crystals with hydrogen in our tests, none with a Hubbard U, it put 14 formation energies 0.1 eV per atom below their measured enthalpies, and made volumes 5% too small, on average. Its competing phases and elements may have used any of our builds. Put on one zero, their energies agreed within 0.13 meV per atom in nine of ten, but about one magnetic run in fifty ended in another state."}, "notes": ["A learned potential took the relaxation's first steps, and DFT finished it. No distortion of lower symmetry was looked for, except any that an order of spins or orbitals brings, so the crystal may be unstable against one.", "The hull is built from a list of measured and predicted phases of these elements, in the same method. Most of those were relaxed by a learned potential and then loosely by DFT, which in a few left the potential's cell as it was.", "The formation energy leaves out zero-point energy, which matters with so much hydrogen, and in our tests those of compounds rich in N–H bonds lay 0.06 to 0.19 eV per atom below their measured enthalpies.", "An organic compound can lie far above the hull and still keep, since its bonds change only over high barriers.", "The groups are judged by their atoms' distances, and leave out bonds to metals.", "A label such as C1 counts that element's sites, in the structure's order.", "The formation energy is relative to graphite, H₂ molecules, black P (measured enthalpies usually start from red P or else from white P, which lies higher), O₂ molecules and N₂ molecules.", "The gap in r²SCAN+rVV10 is typically 20 to 30% too narrow, by our tests."], "values": {"formation_energy_eV_per_atom": -0.875, "energy_above_hull_meV_per_atom": 60, "cohesive_energy_eV_per_atom": 4.13, "band_gap_eV": 6.53, "gap_is_direct": false, "least_direct_gap_eV": 6.62, "density_g_per_cm3": 1.65, "volume_Å3_per_atom": 8.02, "magnetic_order": "none", "covalent_groups_of_non_metals_per_formula_unit": {"C2H8N": 4, "H2PO4": 2, "H3PO4": 1, "HPO4": 1}, "dimensions_of_bonding": 1, "is_polar": false, "nearest_neighbours_Å": {"H–O": 1.01, "H–N": 1.03, "C–H": 1.09, "P–O": 1.51}, "neighbours": {"C1 and C2": "3 H at 1.09 Å and 1 N at 1.48 Å", "H1 and H2": "2 O at 1.20 Å (180° apart)", "H3, H4, H6, H8, H9 and H10": "1 C at 1.09 Å", "H5": "1 N at 1.03 Å, facing 1 O at 1.77 Å (N–H···O 157°)", "H7": "1 O at 1.01 Å, facing 1 O at 1.57 Å (O–H···O 174°)", "H11": "1 N at 1.04 Å, facing 1 O at 1.71 Å (N–H···O 172°)", "P": "4 O at 1.51 to 1.58 Å", "O1 and O4": "1 H at 1.20 Å and 1 P at 1.54 to 1.55 Å", "O2": "1 H at 1.01 Å and 1 P at 1.58 Å", "O3": "1 P at 1.51 Å", "N": "2 H at 1.03 and 1.04 Å (109° apart) and 2 C at 1.48 Å (C–N–C 113°)"}, "lowest_mixture_of_other_formulas": [{"formula": "NH4H2PO4", "space_group": "Fdd2", "share_of_atoms": 0.667, "formation_energy_eV_per_atom": -1.296, "structure_is_from": "the Materials Project"}, {"formula": "CH4", "space_group": "I-43m", "share_of_atoms": 0.278, "formation_energy_eV_per_atom": -0.258, "structure_is_from": "the Materials Project"}, {"formula": "C", "share_of_atoms": 0.056}], "energy_above_that_mixture_meV_per_atom": 60}, "structure": {"cell": {"a": 6.754, "b": 9.06, "c": 9.445, "beta": 92.67}, "sites": [["C", "4e", 0.2064, 0.1433, 0.7468], ["C", "4e", 0.273, 0.1118, 0.355], ["H", "2a", 0, 0, 0], ["H", "2b", 0.5, 0, 0], ["H", "4e", 0.0499, 0.1484, 0.7689], ["H", "4e", 0.1216, 0.1115, 0.3903], ["H", "4e", 0.1907, 0.157, 0.1472], ["H", "4e", 0.2269, 0.079, 0.6513], ["H", "4e", 0.2607, 0.7048, 0.1865], ["H", "4e", 0.29, 0.0939, 0.8355], ["H", "4e", 0.3194, 0.0002, 0.3294], ["H", "4e", 0.3737, 0.1584, 0.4365], ["H", "4e", 0.4252, 0.2091, 0.1929], ["P", "4e", 0.2449, 0.6803, 0.4806], ["O", "4e", 0.0328, 0.6193, 0.4524], ["O", "4e", 0.231, 0.6827, 0.0829], ["O", "4e", 0.3313, 0.7336, 0.3448], ["O", "4e", 0.3716, 0.5623, 0.5593], ["N", "4e", 0.2801, 0.2048, 0.2262]], "relaxed_in": "r²SCAN+rVV10", "before_relaxation": {"source": "a calculated one from the Materials Project", "space_group": "P2_1/c", "cell": {"a": 6.859, "b": 9.494, "c": 9.66, "beta": 92.94}, "sites": [["C", "4e", 0.2106, 0.1522, 0.7416], ["C", "4e", 0.2783, 0.1131, 0.3483], ["H", "2a", 0, 0, 0], ["H", "2b", 0.5, 0, 0], ["H", "4e", 0.0602, 0.1574, 0.7737], ["H", "4e", 0.1291, 0.1128, 0.3839], ["H", "4e", 0.1919, 0.1556, 0.1445], ["H", "4e", 0.2155, 0.0941, 0.6439], ["H", "4e", 0.2584, 0.7125, 0.1842], ["H", "4e", 0.3037, 0.1001, 0.8212], ["H", "4e", 0.3233, 0.0058, 0.3231], ["H", "4e", 0.3797, 0.1574, 0.428], ["H", "4e", 0.427, 0.2061, 0.1881], ["P", "4e", 0.2448, 0.6754, 0.4793], ["O", "4e", 0.0347, 0.6143, 0.4522], ["O", "4e", 0.2291, 0.6934, 0.0814], ["O", "4e", 0.3277, 0.7292, 0.3455], ["O", "4e", 0.3744, 0.5634, 0.5563], ["N", "4e", 0.2829, 0.202, 0.2215]]}}, "notes_on_the_results": {"notes": ["The strongest bonds, judged by their lengths, form chains and separate C₂H₈N groups, and the shortest contact between those is H–O at 1.57 Å. That joins two of one kind of part, and not parts of different kinds. Between atoms other than H it is O–O at 2.58 Å.", "Another structure of this formula, one from the Materials Project in space group Pc, made of separate C₂H₈N and H₂PO₄ groups, lies 2 meV per atom below the crystal, which counts as a tie, and its volume is about 3% larger.", "The relaxed crystal is itself among the listed phases, one from the Materials Project, and the Materials Project or the COD lists a sample in its space group.", "No moments survive from a start with parallel spins.", "The band gap is indirect, from a point near k = (0.5, 0.25, 0) to Γ. The least direct gap lies at Γ. Here k is in the reciprocal axes of the conventional cell."]}, "run_times": {"relaxation_and_ground_state": ["The learned potential PET-MAD, first guess at the structure, which DFT may not use (72 atoms): 32 s on 4 vCPUs (AMD EPYC).", "r²SCAN+rVV10 single point (72 atoms, 16 k-points, spin-polarised): 11 s on 16 vCPUs (AMD EPYC).", "r²SCAN+rVV10 relaxation, 2 runs (72 atoms): 21 s (72 k-points, 2 steps) and 27 s (16 k-points, 11 steps) on 16 vCPUs (AMD EPYC).", "r²SCAN+rVV10 single point with band energies, 2 runs (72 atoms, 16 k-points): 15 s (bands at 22 k-points) and 23 s (bands at 51 k-points) on 16 vCPUs (AMD EPYC).", "Together these used 28 vCPU-minutes."]}}